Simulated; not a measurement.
{"formula": "RhPtCu3", "space_group": "C2/m", "property": "plasma frequency and Fermi velocity", "method": {"name": "r²SCAN", "program": "The DFT code and BoltzTraP2 26.3.1", "known_error": "In our tests on 28 metals, its plasma frequencies missed the measured ones by 13% in the median and were mostly too high, most of all in the magnets Fe and FeSn, at 1.7 and 2.6 times the measured."}, "notes": ["BoltzTraP2 interpolated the bands from 3988 irreducible k-points. The sums over the Fermi surface are at 300 K, without spin–orbit coupling. The plasma frequency is Drude's, unscreened. All electrons are taken to have one mean free path λ, which isn't calculated. Correlations that make electrons heavier are left out.", "These are the figures of the magnetic order that is given, and can change much with that order."], "caution": "The crystal's structure or ground state is in some doubt; see the notes after the results.", "structure": {"cell": {"a": 13.583, "b": 2.681, "c": 7.307, "beta": 104.59}, "sites": [["Rh", "4i", 0.0963, 0, 0.0437], ["Pt", "4i", 0.3013, 0, 0.6569], ["Cu", "4i", 0.0971, 0, 0.5526], ["Cu", "4i", 0.3031, 0, 0.1476], ["Cu", "4i", 0.4984, 0, 0.2621]], "relaxed_in": "r²SCAN", "starting_structure": "a calculated one from the Alexandria database"}, "values": {"plasma_frequency_eV": 4.69, "rms_fermi_velocity_1e5_m_per_s": 4.19, "resistivity_times_mean_free_path_1e-16_ohm_m2": 10.6, "lowest_plasma_frequency_eV": 3.59, "highest_plasma_frequency_eV": 5.84, "resistivity_times_mean_free_path_along_best_axis_1e-16_ohm_m2": 7.26, "resistivity_times_mean_free_path_along_worst_axis_1e-16_ohm_m2": 15.7, "spin_polarisation_of_current_percent": 11}, "ground_state": {"method": "r²SCAN", "program": "dft", "energy_above_hull_meV_per_atom": 76, "magnetic_order": "ferromagnetic", "kind_of_order_is_decided_in_this_method": false}, "notes_on_the_results": {"notes": ["The plasma frequency is 5.84 eV along b, 4.36 at 13° from c and 3.59 at 13° from the normal to the bc plane, with a root mean square of 4.69.", "The resistivity times λ is 7.26 × 10⁻¹⁶ Ω m² along b, 12.1 along c and 15.7 normal to the bc plane, with a harmonic mean of 10.6.", "The mean plasma frequency is 3.50 eV for the majority spin and 3.12 eV for the minority spin, which add in squares. In these sums the two spins have 0.26 and 0.35 states per eV and atom, with root-mean-square velocities of 4.78 and 3.68 × 10⁵ m/s. With one relaxation time, the current's spin polarisation is 11%, in favour of the majority spin.", "The remaining notes are on the crystal's structure and ground state.", "The magnetic order is undecided, since the lowest states are too close to rank with confidence. DFT often gives a metal weak moments that the real one lacks, so this one's may not be real."]}, "run_times": {"this_property": ["r²SCAN single point with band energies, 21 runs (10 atoms, 784 k-points, spin-polarised): from 27 s (bands at 176 k-points) to 1.8 min (bands at 308 k-points) on 16 vCPUs, summing to 14 min.", "BoltzTraP2, band interpolation and Boltzmann transport, 3 runs (10 atoms, 21 bands): from 8 s (176 irreducible k-points) to 15 s (1,231 irreducible k-points) on 4 vCPUs (Intel Xeon), summing to 33 s.", "BoltzTraP2, band interpolation and Boltzmann transport (10 atoms, 21 bands, 3,988 irreducible k-points): 54 s on 32 vCPUs (AMD EPYC).", "Together these used 4.3 vCPU-hours."]}}